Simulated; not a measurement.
{"formula": "Zr4Ir3", "space_group": "R-3m", "property": "orbital make-up of the electronic states", "method": {"name": "r²SCAN, with Löwdin's projections of the states", "program": "our DFT code", "known_error": "In our tests on 61 crystals, our DFT code and VASP agreed within 0.05 eV on a centre and 1 point on a share nine times in ten, but another choice of orbitals often changes a share by 10 to 60% of itself, and typically moves a centre by 0.1 eV, or by 0.3 for an early metal's d and 0.7 for a metal's p."}, "notes": ["Our DFT code projects the states on free atoms' orbitals, made orthogonal by Löwdin's method, and our own script averages over energy, so counts and shares are approximate.", "A shell's centre is the mean energy of the middle 80% of its filled states, over all its element's atoms, and its marks are the means around their 10% and 90% points. Its count includes its share of the bonds, so a formally empty shell has one too.", "Energies are from the Fermi level, and states are counted down to −12 eV, or −17 for Zr 4d. A shell may have gaps between its marks, so its centre is a mean and needn't be a level. Weight in a distant band can pull a mark far out, and the centre too.", "Densities of states are of both spins, and are converged to about 5%, except beside narrow peaks and in dips. Those at the Fermi level are averaged over about 0.1 eV, so beside a steep edge they take in its tail.", "The rest of the states lies in shells that aren't named, such as most elements' outer s, or in no orbital, as between the atoms. Most metals' empty p shells aren't projected on, so their neighbours' counts and shares take in part of that weight.", "These states are calculated without spin–orbit coupling, which would split Ir 5d."], "values": {"filled_shells": {"Zr 4d": {"electrons_per_atom": 3.0, "centre_eV": -3.07, "lower_mark_eV": -5.4, "upper_mark_eV": -0.6}, "Ir 5d": {"electrons_per_atom": 7.9, "centre_eV": -3.78, "lower_mark_eV": -5.1, "upper_mark_eV": -2.4}}, "states_at_the_fermi_level_per_eV_per_atom": 0.54, "mean_states_per_eV_per_atom_in_ranges_from_the_fermi_level": {"−1.5 to 0 eV": 0.43, "−0.3 to 0 eV": 0.51, "0 to 0.3 eV": 0.94, "0 to 1.5 eV": 1.26}, "shares_at_the_fermi_level_percent": {"Zr 4d": 62, "Ir 5d": 26, "the rest": 12}, "states_at_the_fermi_level_per_eV_per_atom_of_its_element": {"Zr 4d": 0.59, "Ir 5d": 0.33}}, "structure": {"cell": {"a": 4.604, "c": 22.404}, "sites": [["Zr", "6c", 0, 0, 0.1278], ["Zr", "6c", 0, 0, 0.3785], ["Ir", "3a", 0, 0, 0], ["Ir", "6c", 0, 0, 0.2514]], "relaxed_in": "r²SCAN", "starting_structure": "a calculated one from the Alexandria database"}, "ground_state": {"method": "r²SCAN", "program": "our DFT code", "energy_above_hull_meV_per_atom": 66, "magnetic_order": "none"}, "notes_on_the_results": {"notes": ["Within 1.5 eV of the Fermi level the density of states, per eV and atom and averaged over about 0.1 eV, is highest (1.49) at +0.55 eV. Within 1.5 eV of the Fermi level it is lowest (0.28) at −0.45 eV."]}, "run_times": {"this_property": ["Our DFT code, r²SCAN single point with density of states (7 atoms, 9×9×9 k-mesh, 17×17×17 k-mesh for the density of states): 20 s on 16 vCPUs (AMD EPYC)."]}}